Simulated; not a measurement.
{"material": "amorphous La₀.₉Sn₀.₁O₁.₅₅ on GaN", "family": "amorphous insulators on GaN and silicon carbide", "design": {"channel": "GaN", "host": "La", "guest": "Sn", "share": 0.1, "nitrogen": 0}, "what": "one periodic stack of partly crystallised La₀.₉Sn₀.₁O₁.₅₅ and GaN(0001), with two interfaces", "formula": "Ga120La34Sn4H18N120O68", "method": "Quenched from the melt with the learned potential PET-MAD, and partly relaxed in r²SCAN with the channel's inner planes held. The barriers use this stack's line-up, HSE06 edges for the channel, and dielectric-dependent PBE0 edges for the vibrating glass. The channel is two mirrored halves, whose backs are capped with hydrogen and face each other across a gap.", "check_against_measurements": {"summary": "Barriers for holes were compared with 18 photoemission values from three groups, mostly of simple oxides on GaN. A change of insulator within one group's values was 0.63 eV off, against 1.03 eV for predicting no change, but among the metal oxides alone it was hardly better than predicting no change. Barriers for electrons failed the same check (1.6 eV off, no better than no change), and oxynitrides, the interface's own dipole and the other properties are unchecked.", "properties": {"barrier for holes": {"bar": "missed, with an error in a change of 0.63 eV, where 0.5 was allowed and predicting no change gives 1.03", "least_change_taken_as_resolved": "0.65 eV"}}, "failed": {"barrier for electrons": "an error in a change of 1.63 eV, against a bar of 0.50 and 1.60 for predicting no change"}}, "known_limit": "Against 12 measured cases on GaN and SiC, ten of this method's conduction edges were within about 0.8 eV, as often high as low. MgO's was about 3 eV too low, and that of an oxide of Al and Ti 1.5 eV too high. So a change in the barrier for electrons between insulators was no better than predicting none.", "caveats": ["By our own rule, a cell is partly crystallised if its cations' strongest Bragg peak is over half a perfect crystal's. Glassy ones have 0.15 to 0.4 of it, and some lie between.", "The hybrid's gaps of these glasses can miss those of real films by about 2 eV either way. Silica's is 9.9 eV against a measured 8.9 (Afanas'ev and Stesmans, 2000), and MgO's barriers on GaN are 2.3 eV for holes and 0.1 for electrons, against a measured 1.2 and 2.8 (Supardan and colleagues, 2019)."], "against_photoemission": "This very pair wasn't compared. In the check's La₂O₃ on GaN, the barrier for holes is 0.97 eV below one group's measured value. This design may miss by another amount.", "quench_ps": 13.8, "partly_crystallised": true, "strongest_bragg_peak_of_the_cations": 0.766, "barriers_ev": {"electrons": 1.552, "holes": 0.085}, "r2scan_gap_at_one_k_point_ev": 2.074, "largest_force_left_ev_angstrom": 0.314, "structure_from_learned_potential": {"lattice_angstrom": [[9.567, 5.524, 0.0], [-9.567, 5.524, 0.0], [0.0, 0.0, 47.223]], "sites_fractional": [["Ga", 0.0053, 0.5016, 0.5959], ["Ga", 0.1595, 0.8291, 0.5958], ["Ga", 0.998, 0.0026, 0.5923], ["Ga", 0.1669, 0.3342, 0.585], ["Ga", 0.3331, 0.6656, 0.5945], ["Ga", 0.3385, 0.1689, 0.5935], ["Ga", 0.4988, 0.4948, 0.5927], ["Ga", 0.6615, 0.8333, 0.5937], ["Ga", 0.4877, 0.9927, 0.5954], ["Ga", 0.6706, 0.3368, 0.5945], ["Ga", 0.8281, 0.6748, 0.5927], ["Ga", 0.826, 0.1631, 0.5943], ["N", 0.167, 0.6669, 0.5811], ["N", 0.3245, 0.9965, 0.5809], ["N", 0.1692, 0.1675, 0.5802], ["N", 0.3342, 0.5, 0.5793], ["N", 0.4965, 0.8322, 0.5803], ["N", 0.5034, 0.3319, 0.5795], ["N", 0.6591, 0.6661, 0.5795], ["N", 0.8296, 0.9995, 0.5801], ["N", 0.6595, 0.164, 0.5815], ["N", 0.8382, 0.5064, 0.5821], ["N", 0.9987, 0.8363, 0.58], ["N", 0.9969, 0.3316, 0.5806], ["Ga", 0.1668, 0.6671, 0.5397], ["Ga", 0.3322, 0.9986, 0.5395], ["Ga", 0.1674, 0.1646, 0.5379], ["Ga", 0.3359, 0.5027, 0.5377], ["Ga", 0.4998, 0.8336, 0.5392], ["Ga", 0.5009, 0.3329, 0.5386], ["Ga", 0.6659, 0.6672, 0.5386], ["Ga", 0.8323, 0.9996, 0.5389], ["Ga", 0.6646, 0.1658, 0.5397], ["Ga", 0.8341, 0.5009, 0.5398], ["Ga", 0.0007, 0.8333, 0.5389], ["Ga", 0.9971, 0.3333, 0.5383], ["N", 0.0, 0.5, 0.5256], ["N", 0.1667, 0.8333, 0.5256], ["N", 0.0, 0.0, 0.5256], ["N", 0.1667, 0.3333, 0.5256], ["N", 0.3333, 0.6667, 0.5256], ["N", 0.3333, 0.1667, 0.5256], ["N", 0.5, 0.5, 0.5256], ["N", 0.6667, 0.8333, 0.5256], ["N", 0.5, 0.0, 0.5256], ["N", 0.6667, 0.3333, 0.5256], ["N", 0.8333, 0.6667, 0.5256], ["N", 0.8333, 0.1667, 0.5256], ["Ga", 0.0, 0.5, 0.4842], ["Ga", 0.1667, 0.8333, 0.4842], ["Ga", 0.0, 0.0, 0.4842], ["Ga", 0.1667, 0.3333, 0.4842], ["Ga", 0.3333, 0.6667, 0.4842], ["Ga", 0.3333, 0.1667, 0.4842], ["Ga", 0.5, 0.5, 0.4842], ["Ga", 0.6667, 0.8333, 0.4842], ["Ga", 0.5, 0.0, 0.4842], ["Ga", 0.6667, 0.3333, 0.4842], ["Ga", 0.8333, 0.6667, 0.4842], ["Ga", 0.8333, 0.1667, 0.4842], ["N", 0.1667, 0.6667, 0.4706], ["N", 0.3333, 1.0, 0.4706], ["N", 0.1667, 0.1667, 0.4706], ["N", 0.3333, 0.5, 0.4706], ["N", 0.5, 0.8333, 0.4706], ["N", 0.5, 0.3333, 0.4706], ["N", 0.6667, 0.6667, 0.4706], ["N", 0.8333, 1.0, 0.4706], ["N", 0.6667, 0.1667, 0.4706], ["N", 0.8333, 0.5, 0.4706], ["N", 0.0, 0.8333, 0.4706], ["N", 1.0, 0.3333, 0.4706], ["Ga", 0.1667, 0.6667, 0.4292], ["Ga", 0.3333, 1.0, 0.4292], ["Ga", 0.1667, 0.1667, 0.4292], ["Ga", 0.3333, 0.5, 0.4292], ["Ga", 0.5, 0.8333, 0.4292], ["Ga", 0.5, 0.3333, 0.4292], ["Ga", 0.6667, 0.6667, 0.4292], ["Ga", 0.8333, 1.0, 0.4292], ["Ga", 0.6667, 0.1667, 0.4292], ["Ga", 0.8333, 0.5, 0.4292], ["Ga", 0.0, 0.8333, 0.4292], ["Ga", 1.0, 0.3333, 0.4292], ["N", 0.0, 0.5, 0.4156], ["N", 0.1667, 0.8333, 0.4156], ["N", 0.0, 0.0, 0.4156], ["N", 0.1667, 0.3333, 0.4156], ["N", 0.3333, 0.6667, 0.4156], ["N", 0.3333, 0.1667, 0.4156], ["N", 0.5, 0.5, 0.4156], ["N", 0.6667, 0.8333, 0.4156], ["N", 0.5, 0.0, 0.4156], ["N", 0.6667, 0.3333, 0.4156], ["N", 0.8333, 0.6667, 0.4156], ["N", 0.8333, 0.1667, 0.4156], ["Ga", 0.0, 0.5, 0.3742], ["Ga", 0.1667, 0.8333, 0.3742], ["Ga", 0.0, 0.0, 0.3742], ["Ga", 0.1667, 0.3333, 0.3742], ["Ga", 0.3333, 0.6667, 0.3742], ["Ga", 0.3333, 0.1667, 0.3742], ["Ga", 0.5, 0.5, 0.3742], ["Ga", 0.6667, 0.8333, 0.3742], ["Ga", 0.5, 0.0, 0.3742], ["Ga", 0.6667, 0.3333, 0.3742], ["Ga", 0.8333, 0.6667, 0.3742], ["Ga", 0.8333, 0.1667, 0.3742], ["N", 0.1667, 0.6667, 0.3606], ["N", 0.3333, 1.0, 0.3606], ["N", 0.1667, 0.1667, 0.3606], ["N", 0.3333, 0.5, 0.3606], ["N", 0.5, 0.8333, 0.3606], ["N", 0.5, 0.3333, 0.3606], ["N", 0.6667, 0.6667, 0.3606], ["N", 0.8333, 1.0, 0.3606], ["N", 0.6667, 0.1667, 0.3606], ["N", 0.8333, 0.5, 0.3606], ["N", 0.0, 0.8333, 0.3606], ["N", 1.0, 0.3333, 0.3606], ["H", 0.3333, 1.0, 0.339], ["H", 0.1667, 0.1667, 0.339], ["H", 0.3333, 0.5, 0.339], ["H", 0.5, 0.8333, 0.339], ["H", 0.6667, 0.6667, 0.339], ["H", 0.6667, 0.1667, 0.339], ["H", 0.8333, 0.5, 0.339], ["H", 0.0, 0.8333, 0.339], ["H", 1.0, 0.3333, 0.339], ["Ga", 0.9937, 0.4969, 0.9998], ["Ga", 0.174, 0.8283, 0.9988], ["Ga", 0.0037, 0.9937, 0.9972], ["Ga", 0.1677, 0.3312, 0.9985], ["Ga", 0.3351, 0.6599, 0.9964], ["Ga", 0.337, 0.1698, 0.998], ["Ga", 0.5266, 0.5091, 0.0015], ["Ga", 0.6714, 0.8372, 0.9994], ["Ga", 0.5038, 0.0099, 0.9985], ["Ga", 0.6709, 0.3404, 0.0094], ["Ga", 0.8192, 0.6547, 0.0018], ["Ga", 0.8381, 0.169, 0.0087], ["N", 0.1684, 0.6582, 0.0126], ["N", 0.3357, 0.0032, 0.0129], ["N", 0.1671, 0.1636, 0.0123], ["N", 0.3442, 0.4971, 0.011], ["N", 0.4998, 0.8368, 0.0108], ["N", 0.5, 0.3318, 0.015], ["N", 0.6708, 0.6801, 0.0171], ["N", 0.8399, 0.0024, 0.0131], ["N", 0.6714, 0.1711, 0.0152], ["N", 0.8371, 0.5027, 0.0171], ["N", 0.9984, 0.8235, 0.0112], ["N", 0.0046, 0.3365, 0.0141], ["Ga", 0.1679, 0.6662, 0.0542], ["Ga", 0.3333, 0.0006, 0.0544], ["Ga", 0.1666, 0.166, 0.054], ["Ga", 0.3349, 0.5004, 0.0538], ["Ga", 0.4992, 0.8329, 0.0536], ["Ga", 0.4968, 0.3326, 0.0565], ["Ga", 0.667, 0.6682, 0.0569], ["Ga", 0.8343, 0.9972, 0.0556], ["Ga", 0.6651, 0.165, 0.0573], ["Ga", 0.8362, 0.5026, 0.0575], ["Ga", 0.0005, 0.8324, 0.0539], ["Ga", 0.0033, 0.3364, 0.056], ["N", 0.0, 0.5, 0.0686], ["N", 0.1667, 0.8333, 0.0686], ["N", 0.0, 0.0, 0.0686], ["N", 0.1667, 0.3333, 0.0686], ["N", 0.3333, 0.6667, 0.0686], ["N", 0.3333, 0.1667, 0.0686], ["N", 0.5, 0.5, 0.0686], ["N", 0.6667, 0.8333, 0.0686], ["N", 0.5, 0.0, 0.0686], ["N", 0.6667, 0.3333, 0.0686], ["N", 0.8333, 0.6667, 0.0686], ["N", 0.8333, 0.1667, 0.0686], ["Ga", 0.0, 0.5, 0.11], ["Ga", 0.1667, 0.8333, 0.11], ["Ga", 0.0, 0.0, 0.11], ["Ga", 0.1667, 0.3333, 0.11], ["Ga", 0.3333, 0.6667, 0.11], ["Ga", 0.3333, 0.1667, 0.11], ["Ga", 0.5, 0.5, 0.11], ["Ga", 0.6667, 0.8333, 0.11], ["Ga", 0.5, 0.0, 0.11], ["Ga", 0.6667, 0.3333, 0.11], ["Ga", 0.8333, 0.6667, 0.11], ["Ga", 0.8333, 0.1667, 0.11], ["N", 0.1667, 0.6667, 0.1236], ["N", 0.3333, 1.0, 0.1236], ["N", 0.1667, 0.1667, 0.1236], ["N", 0.3333, 0.5, 0.1236], ["N", 0.5, 0.8333, 0.1236], ["N", 0.5, 0.3333, 0.1236], ["N", 0.6667, 0.6667, 0.1236], ["N", 0.8333, 1.0, 0.1236], ["N", 0.6667, 0.1667, 0.1236], ["N", 0.8333, 0.5, 0.1236], ["N", 0.0, 0.8333, 0.1236], ["N", 1.0, 0.3333, 0.1236], ["Ga", 0.1667, 0.6667, 0.165], ["Ga", 0.3333, 1.0, 0.165], ["Ga", 0.1667, 0.1667, 0.165], ["Ga", 0.3333, 0.5, 0.165], ["Ga", 0.5, 0.8333, 0.165], ["Ga", 0.5, 0.3333, 0.165], ["Ga", 0.6667, 0.6667, 0.165], ["Ga", 0.8333, 1.0, 0.165], ["Ga", 0.6667, 0.1667, 0.165], ["Ga", 0.8333, 0.5, 0.165], ["Ga", 0.0, 0.8333, 0.165], ["Ga", 1.0, 0.3333, 0.165], ["N", 0.0, 0.5, 0.1785], ["N", 0.1667, 0.8333, 0.1785], ["N", 0.0, 0.0, 0.1785], ["N", 0.1667, 0.3333, 0.1785], ["N", 0.3333, 0.6667, 0.1785], ["N", 0.3333, 0.1667, 0.1785], ["N", 0.5, 0.5, 0.1785], ["N", 0.6667, 0.8333, 0.1785], ["N", 0.5, 0.0, 0.1785], ["N", 0.6667, 0.3333, 0.1785], ["N", 0.8333, 0.6667, 0.1785], ["N", 0.8333, 0.1667, 0.1785], ["Ga", 0.0, 0.5, 0.22], ["Ga", 0.1667, 0.8333, 0.22], ["Ga", 0.0, 0.0, 0.22], ["Ga", 0.1667, 0.3333, 0.22], ["Ga", 0.3333, 0.6667, 0.22], ["Ga", 0.3333, 0.1667, 0.22], ["Ga", 0.5, 0.5, 0.22], ["Ga", 0.6667, 0.8333, 0.22], ["Ga", 0.5, 0.0, 0.22], ["Ga", 0.6667, 0.3333, 0.22], ["Ga", 0.8333, 0.6667, 0.22], ["Ga", 0.8333, 0.1667, 0.22], ["N", 0.1667, 0.6667, 0.2335], ["N", 0.3333, 1.0, 0.2335], ["N", 0.1667, 0.1667, 0.2335], ["N", 0.3333, 0.5, 0.2335], ["N", 0.5, 0.8333, 0.2335], ["N", 0.5, 0.3333, 0.2335], ["N", 0.6667, 0.6667, 0.2335], ["N", 0.8333, 1.0, 0.2335], ["N", 0.6667, 0.1667, 0.2335], ["N", 0.8333, 0.5, 0.2335], ["N", 0.0, 0.8333, 0.2335], ["N", 1.0, 0.3333, 0.2335], ["H", 0.3333, 1.0, 0.2551], ["H", 0.1667, 0.1667, 0.2551], ["H", 0.3333, 0.5, 0.2551], ["H", 0.5, 0.8333, 0.2551], ["H", 0.6667, 0.6667, 0.2551], ["H", 0.6667, 0.1667, 0.2551], ["H", 0.8333, 0.5, 0.2551], ["H", 0.0, 0.8333, 0.2551], ["H", 1.0, 0.3333, 0.2551], ["O", 0.9323, 0.4767, 0.9632], ["O", 0.9105, 0.0892, 0.8843], ["La", 0.8389, 0.4663, 0.7939], ["O", 0.2454, 0.9153, 0.694], ["O", 0.7456, 0.7343, 0.7376], ["O", 0.0096, 0.747, 0.7792], ["La", 0.3526, 0.0274, 0.7344], ["O", 0.6006, 0.4584, 0.9191], ["La", 0.6653, 0.2924, 0.9369], ["O", 0.3521, 0.1789, 0.6328], ["O", 0.0332, 0.6195, 0.6944], ["O", 0.3463, 0.0134, 0.7833], ["O", 0.272, 0.7577, 0.7396], ["La", 0.8957, 0.5865, 0.6562], ["O", 0.64, 0.0146, 0.8487], ["O", 0.558, 0.636, 0.8484], ["O", 0.0998, 0.0016, 0.7386], ["Sn", 0.5163, 0.3245, 0.6552], ["O", 0.8105, 0.7075, 0.6309], ["O", 0.2109, 0.9895, 0.882], ["O", 0.1353, 0.5349, 0.8864], ["O", 0.0013, 0.3125, 0.837], ["O", 0.1728, 0.1849, 0.9137], ["La", 0.9768, 0.7605, 0.7284], ["La", 0.5255, 0.6535, 0.8025], ["O", 0.1231, 0.8036, 0.6345], ["O", 0.9103, 0.2971, 0.6997], ["O", 0.9914, 0.9296, 0.8437], ["O", 0.0106, 0.7439, 0.9185], ["O", 0.903, 0.0811, 0.7731], ["La", 0.7571, 0.8696, 0.8601], ["O", 0.4845, 0.8248, 0.7833], ["Sn", 0.1049, 0.5246, 0.8441], ["La", 0.5778, 0.4499, 0.8707], ["Sn", 0.6302, 0.5306, 0.7485], ["O", 0.9192, 0.5169, 0.8431], ["O", 0.1444, 0.1971, 0.6859], ["Sn", 0.8385, 0.8845, 0.6532], ["O", 0.8225, 0.0131, 0.6808], ["La", 0.2385, 0.7667, 0.7909], ["La", 0.6256, 0.0465, 0.6635], ["O", 0.5597, 0.069, 0.9617], ["O", 0.6881, 0.3641, 0.634], ["O", 0.1271, 0.3183, 0.7415], ["La", 0.0971, 0.5088, 0.7293], ["La", 0.0787, 0.3055, 0.7906], ["La", 0.3914, 0.6528, 0.8755], ["La", 0.7122, 0.2737, 0.7255], ["O", 0.4887, 0.8259, 0.6851], ["La", 0.4331, 0.2385, 0.8001], ["O", 0.677, 0.5391, 0.9738], ["O", 0.5278, 0.4554, 0.6862], ["O", 0.0189, 0.4919, 0.6349], ["La", 0.3215, 0.3563, 0.717], ["O", 0.7898, 0.6834, 0.8806], ["O", 0.2084, 0.7459, 0.8415], ["O", 0.0818, 0.524, 0.7807], ["O", 0.8237, 0.1697, 0.6327], ["La", 0.1638, 0.1635, 0.8625], ["O", 0.5751, 0.0357, 0.7369], ["O", 0.6425, 0.2407, 0.8119], ["O", 0.1395, 0.3275, 0.9602], ["O", 0.3333, 0.6347, 0.6323], ["O", 0.4004, 0.2308, 0.8485], ["La", 0.7608, 0.7006, 0.9293], ["O", 0.8372, 0.2603, 0.9189], ["La", 0.9801, 0.9371, 0.7944], ["O", 0.5954, 0.2185, 0.8906], ["O", 0.372, 0.4404, 0.888], ["La", 0.6781, 0.0547, 0.7938], ["La", 0.9559, 0.0912, 0.7247], ["O", 0.0027, 0.0288, 0.6313], ["La", 0.2562, 0.741, 0.6668], ["O", 0.2185, 0.8262, 0.9615], ["La", 0.4956, 0.7881, 0.7338], ["La", 0.1749, 0.0168, 0.663], ["La", 0.3493, 0.3853, 0.9346], ["La", 0.5113, 0.8589, 0.9379], ["O", 0.0042, 0.9804, 0.9584], ["O", 0.7996, 0.5083, 0.7405], ["O", 0.5332, 0.1963, 0.6838], ["La", 0.4284, 0.0251, 0.8653], ["O", 0.6309, 0.5039, 0.7908], ["O", 0.3662, 0.2021, 0.9596], ["O", 0.4573, 0.5539, 0.7495], ["O", 0.7386, 0.8606, 0.8098], ["O", 0.1792, 0.1761, 0.8066], ["La", 0.9609, 0.1463, 0.932], ["La", 0.1944, 0.9863, 0.9317], ["O", 0.4868, 0.4658, 0.6309], ["O", 0.6915, 0.8353, 0.9612], ["La", 0.8077, 0.2281, 0.8698], ["O", 0.2816, 0.5474, 0.8258], ["O", 0.497, 0.3086, 0.7441], ["La", 0.4905, 0.6296, 0.6625], ["O", 0.4481, 0.9562, 0.633], ["O", 0.8252, 0.2818, 0.7666], ["O", 0.337, 0.6399, 0.9571], ["O", 0.379, 0.8499, 0.8997], ["La", 0.0215, 0.759, 0.8683], ["O", 0.2776, 0.5308, 0.695], ["La", 0.1126, 0.6103, 0.9335], ["O", 0.9353, 0.8232, 0.6805], ["O", 0.6596, 0.8431, 0.6336], ["O", 0.6037, 0.7698, 0.9043], ["La", 0.018, 0.2892, 0.6599]]}, "structure_after_r2scan": {"lattice_angstrom": [[9.567, 5.524, 0.0], [-9.567, 5.524, 0.0], [0.0, 0.0, 47.223]], "sites_fractional": [["Ga", 0.003, 0.5022, 0.5955], ["Ga", 0.1592, 0.8291, 0.5961], ["Ga", 0.9942, 0.9988, 0.5928], ["Ga", 0.1661, 0.3335, 0.5856], ["Ga", 0.3304, 0.665, 0.5948], ["Ga", 0.3352, 0.1667, 0.5938], ["Ga", 0.4971, 0.4936, 0.593], ["Ga", 0.6584, 0.8306, 0.5936], ["Ga", 0.4893, 0.9936, 0.596], ["Ga", 0.6679, 0.334, 0.5951], ["Ga", 0.8258, 0.6721, 0.5926], ["Ga", 0.8261, 0.1609, 0.5957], ["N", 0.1654, 0.6668, 0.5808], ["N", 0.3249, 0.9962, 0.5809], ["N", 0.1656, 0.1651, 0.5803], ["N", 0.333, 0.4994, 0.5793], ["N", 0.4943, 0.8313, 0.5803], ["N", 0.5013, 0.3301, 0.5798], ["N", 0.6571, 0.6642, 0.5793], ["N", 0.8274, 0.9973, 0.5801], ["N", 0.6613, 0.1642, 0.5817], ["N", 0.8343, 0.5036, 0.5819], ["N", 0.997, 0.8342, 0.58], ["N", 0.9959, 0.331, 0.5809], ["Ga", 0.1668, 0.6674, 0.5398], ["Ga", 0.3323, 0.9985, 0.5399], ["Ga", 0.1669, 0.1644, 0.5383], ["Ga", 0.3358, 0.5027, 0.5381], ["Ga", 0.4994, 0.8336, 0.5395], ["Ga", 0.5008, 0.3328, 0.539], ["Ga", 0.6656, 0.667, 0.5387], ["Ga", 0.8319, 0.9996, 0.5392], ["Ga", 0.6649, 0.1658, 0.5402], ["Ga", 0.8333, 0.5005, 0.54], ["Ga", 0.0006, 0.8332, 0.5392], ["Ga", 0.9968, 0.333, 0.5387], ["N", 0.0, 0.5, 0.5256], ["N", 0.1667, 0.8333, 0.5256], ["N", 0.0, 0.0, 0.5256], ["N", 0.1667, 0.3333, 0.5256], ["N", 0.3333, 0.6667, 0.5256], ["N", 0.3333, 0.1667, 0.5256], ["N", 0.5, 0.5, 0.5256], ["N", 0.6667, 0.8333, 0.5256], ["N", 0.5, 0.0, 0.5256], ["N", 0.6667, 0.3333, 0.5256], ["N", 0.8333, 0.6667, 0.5256], ["N", 0.8333, 0.1667, 0.5256], ["Ga", 0.0, 0.5, 0.4842], ["Ga", 0.1667, 0.8333, 0.4842], ["Ga", 0.0, 0.0, 0.4842], ["Ga", 0.1667, 0.3333, 0.4842], ["Ga", 0.3333, 0.6667, 0.4842], ["Ga", 0.3333, 0.1667, 0.4842], ["Ga", 0.5, 0.5, 0.4842], ["Ga", 0.6667, 0.8333, 0.4842], ["Ga", 0.5, 0.0, 0.4842], ["Ga", 0.6667, 0.3333, 0.4842], ["Ga", 0.8333, 0.6667, 0.4842], ["Ga", 0.8333, 0.1667, 0.4842], ["N", 0.1667, 0.6667, 0.4706], ["N", 0.3333, 1.0, 0.4706], ["N", 0.1667, 0.1667, 0.4706], ["N", 0.3333, 0.5, 0.4706], ["N", 0.5, 0.8333, 0.4706], ["N", 0.5, 0.3333, 0.4706], ["N", 0.6667, 0.6667, 0.4706], ["N", 0.8333, 1.0, 0.4706], ["N", 0.6667, 0.1667, 0.4706], ["N", 0.8333, 0.5, 0.4706], ["N", 0.0, 0.8333, 0.4706], ["N", 1.0, 0.3333, 0.4706], ["Ga", 0.1667, 0.6667, 0.4292], ["Ga", 0.3333, 1.0, 0.4292], ["Ga", 0.1667, 0.1667, 0.4292], ["Ga", 0.3333, 0.5, 0.4292], ["Ga", 0.5, 0.8333, 0.4292], ["Ga", 0.5, 0.3333, 0.4292], ["Ga", 0.6667, 0.6667, 0.4292], ["Ga", 0.8333, 1.0, 0.4292], ["Ga", 0.6667, 0.1667, 0.4292], ["Ga", 0.8333, 0.5, 0.4292], ["Ga", 0.0, 0.8333, 0.4292], ["Ga", 1.0, 0.3333, 0.4292], ["N", 0.0, 0.5, 0.4156], ["N", 0.1667, 0.8333, 0.4156], ["N", 0.0, 0.0, 0.4156], ["N", 0.1667, 0.3333, 0.4156], ["N", 0.3333, 0.6667, 0.4156], ["N", 0.3333, 0.1667, 0.4156], ["N", 0.5, 0.5, 0.4156], ["N", 0.6667, 0.8333, 0.4156], ["N", 0.5, 0.0, 0.4156], ["N", 0.6667, 0.3333, 0.4156], ["N", 0.8333, 0.6667, 0.4156], ["N", 0.8333, 0.1667, 0.4156], ["Ga", 0.0, 0.5, 0.3742], ["Ga", 0.1667, 0.8333, 0.3742], ["Ga", 0.0, 0.0, 0.3742], ["Ga", 0.1667, 0.3333, 0.3742], ["Ga", 0.3333, 0.6667, 0.3742], ["Ga", 0.3333, 0.1667, 0.3742], ["Ga", 0.5, 0.5, 0.3742], ["Ga", 0.6667, 0.8333, 0.3742], ["Ga", 0.5, 0.0, 0.3742], ["Ga", 0.6667, 0.3333, 0.3742], ["Ga", 0.8333, 0.6667, 0.3742], ["Ga", 0.8333, 0.1667, 0.3742], ["N", 0.1667, 0.6667, 0.3606], ["N", 0.3333, 1.0, 0.3606], ["N", 0.1667, 0.1667, 0.3606], ["N", 0.3333, 0.5, 0.3606], ["N", 0.5, 0.8333, 0.3606], ["N", 0.5, 0.3333, 0.3606], ["N", 0.6667, 0.6667, 0.3606], ["N", 0.8333, 1.0, 0.3606], ["N", 0.6667, 0.1667, 0.3606], ["N", 0.8333, 0.5, 0.3606], ["N", 0.0, 0.8333, 0.3606], ["N", 1.0, 0.3333, 0.3606], ["H", 0.3333, 1.0, 0.339], ["H", 0.1667, 0.1667, 0.339], ["H", 0.3333, 0.5, 0.339], ["H", 0.5, 0.8333, 0.339], ["H", 0.6667, 0.6667, 0.339], ["H", 0.6667, 0.1667, 0.339], ["H", 0.8333, 0.5, 0.339], ["H", 0.0, 0.8333, 0.339], ["H", 1.0, 0.3333, 0.339], ["Ga", 0.9948, 0.4976, 0.0002], ["Ga", 0.1759, 0.8273, 0.9985], ["Ga", 0.0027, 0.9936, 0.997], ["Ga", 0.1672, 0.3307, 0.9982], ["Ga", 0.3344, 0.66, 0.9961], ["Ga", 0.3371, 0.1684, 0.9983], ["Ga", 0.5216, 0.5047, 0.0027], ["Ga", 0.6706, 0.8342, 0.9994], ["Ga", 0.5074, 0.0125, 0.9976], ["Ga", 0.6721, 0.3547, 0.0045], ["Ga", 0.8229, 0.654, 0.0026], ["Ga", 0.8348, 0.1704, 0.0074], ["N", 0.1698, 0.6585, 0.013], ["N", 0.3375, 0.0021, 0.0127], ["N", 0.1664, 0.1628, 0.0123], ["N", 0.3426, 0.4974, 0.0114], ["N", 0.5007, 0.8371, 0.0109], ["N", 0.4968, 0.3295, 0.0159], ["N", 0.6714, 0.6761, 0.0168], ["N", 0.8382, 0.0031, 0.0128], ["N", 0.6713, 0.1794, 0.0141], ["N", 0.8408, 0.5038, 0.0179], ["N", 0.0007, 0.8252, 0.0114], ["N", 0.0044, 0.3353, 0.0141], ["Ga", 0.1676, 0.6659, 0.0541], ["Ga", 0.3339, 0.0006, 0.054], ["Ga", 0.1668, 0.1661, 0.0537], ["Ga", 0.3344, 0.5002, 0.0537], ["Ga", 0.4989, 0.8332, 0.0532], ["Ga", 0.4979, 0.3319, 0.0563], ["Ga", 0.6672, 0.6679, 0.0567], ["Ga", 0.8343, 0.9982, 0.055], ["Ga", 0.665, 0.1675, 0.0558], ["Ga", 0.835, 0.501, 0.0574], ["Ga", 0.0008, 0.8323, 0.0537], ["Ga", 0.0027, 0.3358, 0.0555], ["N", 0.0, 0.5, 0.0686], ["N", 0.1667, 0.8333, 0.0686], ["N", 0.0, 0.0, 0.0686], ["N", 0.1667, 0.3333, 0.0686], ["N", 0.3333, 0.6667, 0.0686], ["N", 0.3333, 0.1667, 0.0686], ["N", 0.5, 0.5, 0.0686], ["N", 0.6667, 0.8333, 0.0686], ["N", 0.5, 0.0, 0.0686], ["N", 0.6667, 0.3333, 0.0686], ["N", 0.8333, 0.6667, 0.0686], ["N", 0.8333, 0.1667, 0.0686], ["Ga", 0.0, 0.5, 0.11], ["Ga", 0.1667, 0.8333, 0.11], ["Ga", 0.0, 0.0, 0.11], ["Ga", 0.1667, 0.3333, 0.11], ["Ga", 0.3333, 0.6667, 0.11], ["Ga", 0.3333, 0.1667, 0.11], ["Ga", 0.5, 0.5, 0.11], ["Ga", 0.6667, 0.8333, 0.11], ["Ga", 0.5, 0.0, 0.11], ["Ga", 0.6667, 0.3333, 0.11], ["Ga", 0.8333, 0.6667, 0.11], ["Ga", 0.8333, 0.1667, 0.11], ["N", 0.1667, 0.6667, 0.1236], ["N", 0.3333, 1.0, 0.1236], ["N", 0.1667, 0.1667, 0.1236], ["N", 0.3333, 0.5, 0.1236], ["N", 0.5, 0.8333, 0.1236], ["N", 0.5, 0.3333, 0.1236], ["N", 0.6667, 0.6667, 0.1236], ["N", 0.8333, 1.0, 0.1236], ["N", 0.6667, 0.1667, 0.1236], ["N", 0.8333, 0.5, 0.1236], ["N", 0.0, 0.8333, 0.1236], ["N", 1.0, 0.3333, 0.1236], ["Ga", 0.1667, 0.6667, 0.165], ["Ga", 0.3333, 1.0, 0.165], ["Ga", 0.1667, 0.1667, 0.165], ["Ga", 0.3333, 0.5, 0.165], ["Ga", 0.5, 0.8333, 0.165], ["Ga", 0.5, 0.3333, 0.165], ["Ga", 0.6667, 0.6667, 0.165], ["Ga", 0.8333, 1.0, 0.165], ["Ga", 0.6667, 0.1667, 0.165], ["Ga", 0.8333, 0.5, 0.165], ["Ga", 0.0, 0.8333, 0.165], ["Ga", 1.0, 0.3333, 0.165], ["N", 0.0, 0.5, 0.1785], ["N", 0.1667, 0.8333, 0.1785], ["N", 0.0, 0.0, 0.1785], ["N", 0.1667, 0.3333, 0.1785], ["N", 0.3333, 0.6667, 0.1785], ["N", 0.3333, 0.1667, 0.1785], ["N", 0.5, 0.5, 0.1785], ["N", 0.6667, 0.8333, 0.1785], ["N", 0.5, 0.0, 0.1785], ["N", 0.6667, 0.3333, 0.1785], ["N", 0.8333, 0.6667, 0.1785], ["N", 0.8333, 0.1667, 0.1785], ["Ga", 0.0, 0.5, 0.22], ["Ga", 0.1667, 0.8333, 0.22], ["Ga", 0.0, 0.0, 0.22], ["Ga", 0.1667, 0.3333, 0.22], ["Ga", 0.3333, 0.6667, 0.22], ["Ga", 0.3333, 0.1667, 0.22], ["Ga", 0.5, 0.5, 0.22], ["Ga", 0.6667, 0.8333, 0.22], ["Ga", 0.5, 0.0, 0.22], ["Ga", 0.6667, 0.3333, 0.22], ["Ga", 0.8333, 0.6667, 0.22], ["Ga", 0.8333, 0.1667, 0.22], ["N", 0.1667, 0.6667, 0.2335], ["N", 0.3333, 1.0, 0.2335], ["N", 0.1667, 0.1667, 0.2335], ["N", 0.3333, 0.5, 0.2335], ["N", 0.5, 0.8333, 0.2335], ["N", 0.5, 0.3333, 0.2335], ["N", 0.6667, 0.6667, 0.2335], ["N", 0.8333, 1.0, 0.2335], ["N", 0.6667, 0.1667, 0.2335], ["N", 0.8333, 0.5, 0.2335], ["N", 0.0, 0.8333, 0.2335], ["N", 1.0, 0.3333, 0.2335], ["H", 0.3333, 1.0, 0.2551], ["H", 0.1667, 0.1667, 0.2551], ["H", 0.3333, 0.5, 0.2551], ["H", 0.5, 0.8333, 0.2551], ["H", 0.6667, 0.6667, 0.2551], ["H", 0.6667, 0.1667, 0.2551], ["H", 0.8333, 0.5, 0.2551], ["H", 0.0, 0.8333, 0.2551], ["H", 1.0, 0.3333, 0.2551], ["O", 0.9316, 0.4775, 0.964], ["O", 0.9161, 0.0934, 0.8842], ["La", 0.8413, 0.4805, 0.7919], ["O", 0.2113, 0.9022, 0.6979], ["O", 0.7064, 0.7324, 0.7406], ["O", 0.0057, 0.7433, 0.7769], ["La", 0.3787, 0.0259, 0.7303], ["O", 0.604, 0.4559, 0.9196], ["La", 0.676, 0.2926, 0.9356], ["O", 0.3384, 0.1765, 0.6329], ["O", 0.0167, 0.5971, 0.6955], ["O", 0.3432, 0.0201, 0.7779], ["O", 0.28, 0.7487, 0.7391], ["La", 0.8809, 0.5755, 0.6573], ["O", 0.6523, 0.0299, 0.8478], ["O", 0.5655, 0.6362, 0.8486], ["O", 0.0387, 0.99, 0.7408], ["Sn", 0.5039, 0.318, 0.6554], ["O", 0.8017, 0.6966, 0.6304], ["O", 0.218, 0.9859, 0.8829], ["O", 0.1317, 0.5455, 0.8826], ["O", 0.0181, 0.3195, 0.8368], ["O", 0.175, 0.1793, 0.9142], ["La", 0.9633, 0.7654, 0.7276], ["La", 0.5296, 0.6569, 0.8028], ["O", 0.1272, 0.8084, 0.6346], ["O", 0.8777, 0.2669, 0.6938], ["O", 0.996, 0.9267, 0.8439], ["O", 0.0123, 0.7367, 0.9188], ["O", 0.902, 0.1019, 0.7773], ["La", 0.7639, 0.8701, 0.8605], ["O", 0.4919, 0.8336, 0.7826], ["Sn", 0.1104, 0.5354, 0.8383], ["La", 0.5825, 0.4476, 0.8704], ["Sn", 0.6039, 0.5224, 0.7473], ["O", 0.9158, 0.5159, 0.8414], ["O", 0.1214, 0.1835, 0.6855], ["Sn", 0.8264, 0.8704, 0.6536], ["O", 0.7753, 0.9528, 0.6855], ["La", 0.2472, 0.7832, 0.7893], ["La", 0.6323, 0.0443, 0.6656], ["O", 0.5747, 0.0658, 0.9611], ["O", 0.677, 0.3559, 0.6348], ["O", 0.119, 0.3175, 0.7408], ["La", 0.0988, 0.5125, 0.732], ["La", 0.0995, 0.3141, 0.7916], ["La", 0.3875, 0.6415, 0.8746], ["La", 0.718, 0.2946, 0.723], ["O", 0.4655, 0.8164, 0.6858], ["La", 0.4346, 0.2382, 0.7979], ["O", 0.6748, 0.51, 0.9767], ["O", 0.5213, 0.4533, 0.6862], ["O", 0.0109, 0.4963, 0.6343], ["La", 0.3022, 0.3368, 0.7159], ["O", 0.7951, 0.6799, 0.8806], ["O", 0.2175, 0.7591, 0.8391], ["O", 0.0882, 0.5335, 0.792], ["O", 0.8299, 0.1633, 0.6339], ["La", 0.1714, 0.1579, 0.8621], ["O", 0.6063, 0.0459, 0.7321], ["O", 0.6535, 0.2485, 0.8032], ["O", 0.1421, 0.3268, 0.9602], ["O", 0.3213, 0.6306, 0.6324], ["O", 0.4117, 0.2242, 0.8477], ["La", 0.7645, 0.695, 0.9284], ["O", 0.865, 0.2857, 0.9182], ["La", 0.9805, 0.9424, 0.7933], ["O", 0.6112, 0.2256, 0.89], ["O", 0.3705, 0.4293, 0.8874], ["La", 0.683, 0.0509, 0.7967], ["La", 0.9193, 0.0983, 0.7267], ["O", 0.9913, 0.0145, 0.6317], ["La", 0.2406, 0.7334, 0.6688], ["O", 0.2216, 0.8215, 0.9618], ["La", 0.5179, 0.7923, 0.7338], ["La", 0.1631, 0.0117, 0.6637], ["La", 0.3533, 0.3776, 0.9343], ["La", 0.5132, 0.849, 0.9376], ["O", 0.0013, 0.9756, 0.9585], ["O", 0.7773, 0.5203, 0.7369], ["O", 0.5039, 0.1807, 0.6842], ["La", 0.4372, 0.0245, 0.866], ["O", 0.614, 0.4976, 0.7897], ["O", 0.3681, 0.1952, 0.9601], ["O", 0.4254, 0.5352, 0.7484], ["O", 0.742, 0.862, 0.8104], ["O", 0.1849, 0.1744, 0.8072], ["La", 0.9661, 0.1463, 0.9312], ["La", 0.193, 0.9783, 0.9321], ["O", 0.4794, 0.4634, 0.6311], ["O", 0.6858, 0.8142, 0.962], ["La", 0.8311, 0.2467, 0.8692], ["O", 0.2999, 0.5564, 0.827], ["O", 0.4821, 0.3, 0.7428], ["La", 0.4774, 0.6254, 0.6628], ["O", 0.46, 0.9683, 0.6336], ["O", 0.8758, 0.3421, 0.7564], ["O", 0.3344, 0.6344, 0.9572], ["O", 0.3856, 0.8444, 0.8994], ["La", 0.0279, 0.7543, 0.8678], ["O", 0.2472, 0.5021, 0.6896], ["La", 0.108, 0.5976, 0.9319], ["O", 0.9256, 0.8039, 0.6788], ["O", 0.6508, 0.834, 0.6331], ["O", 0.6127, 0.7679, 0.9046], ["La", 0.0351, 0.3133, 0.6602]]}, "definitions": "The barrier for holes is the channel's valence edge less the insulator's, and that for electrons is the insulator's conduction edge less the channel's. By our own rule, the glass's valence edge passes over one filled level for every 20 anions, which in oxides usually puts it 0.2 to 0.7 eV under the highest, and with nitrogen can put it further. Its conduction edge passes over up to as many empty levels that are spread over fewer than ten atoms.", "run_times": ["r²SCAN and HSE06 on the channel's crystal (4 atoms): 11 s on 16 vCPUs (Intel Xeon).", "melt, quench and vibrations of the glass with PET-MAD, 6 runs (92 atoms): 1,355 to 1,589 s each on 4 vCPUs (AMD EPYC).", "r²SCAN relaxation of the glass in the DFT code, 6 runs (92 atoms): 239 to 1,456 s each on 16 vCPUs (Intel Xeon).", "levels of the glass in the DFT code, once with HSE06 and twice with dielectric-dependent PBE0, 6 runs (92 atoms): 382 to 1,175 s each on 16 vCPUs (Intel Xeon).", "melt and quench of the insulator on the channel with PET-MAD, 10 runs (274 atoms): 1,127 to 1,970 s each on 16 vCPUs (AMD EPYC).", "r²SCAN relaxation of the stack in the DFT code, 10 runs (364 atoms): 390 to 1,751 s each on 16 vCPUs (Intel Xeon)."]}